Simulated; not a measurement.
{"formula": "BiTeSe", "space_group": "C2/m", "property": "band gap under pressure", "method": {"name": "r²SCAN+rVV10, from cells of slightly less and more volume with the shape and atoms relaxed, at 0 K", "program": "dft", "known_error": "In our tests of r²SCAN on nine mostly stiff crystals without moments, the gap's dE/d ln V was on average 1.0 eV from the measured one and its dE/dP 7 meV per GPa, though a soft crystal's error per GPa can be many times that."}, "notes": ["The remaining notes are on the crystal's structure and ground state.", "The ground state's two gaps alone don't show whether spin–orbit coupling has inverted the bands.", "Without spin–orbit coupling, the gap in r²SCAN+rVV10 of a compound of Pb, Bi or Po can be far wider than the real one, as it is in PbTe and Bi₂Te₃.", "With spin–orbit coupling a gap in r²SCAN+rVV10 is usually too narrow, unless the bands are inverted, so it needn't be nearer the real one than the gap without."], "caution": "Some of these results are doubtful; see the notes after them.", "structure": {"cell": {"a": 15.95, "b": 4.333, "c": 5.95, "beta": 106.44}, "sites": [["Bi", "4i", 0.1621, 0, 0.2492], ["Te", "4i", 0.4809, 0, 0.7525], ["Se", "4i", 0.2086, 0, 0.7227]], "relaxed_in": "r²SCAN+rVV10", "starting_structure": "a calculated one from the Alexandria database"}, "values": {"gap_slope_with_pressure_meV_per_GPa": -325, "gap_slope_with_log_volume_eV": 7.84, "least_direct_gap_slope_with_log_volume_eV": 7.99, "hydrostatic_bulk_modulus_GPa": 24.1}, "ground_state": {"method": "r²SCAN+rVV10", "program": "dft", "energy_above_hull_meV_per_atom": 52, "band_gap_eV": 0.37, "band_gap_with_spin_orbit_eV": 0.22, "magnetic_order": "none"}, "notes_on_the_results": {"notes": ["With 1% less and more volume (steps of 0.01 in ln V), and the shape and atoms relaxed, the pressure changes by +0.25 and −0.23 GPa, which is a bulk modulus of 24.1 GPa. Each 1% of volume changes a by 0.68%, b by 0.22% and c by 0.32%, and the angles too.", "The r²SCAN+rVV10 gap changes by −79 meV when squeezed and by +78 meV when stretched, so dE/d ln V is 7.84 eV and dE/dP is −325.3 meV per GPa.", "The least direct gap changes by −80 meV when squeezed and by +80 meV when stretched, so its dE/d ln V is 7.99 eV and its dE/dP is −331.4 meV per GPa.", "In this method a strain lowers the structure's energy, so it is mechanically unstable, and these results are for it with its symmetry kept.", "Spin–orbit coupling may invert the bands, and these values, which leave it out, could then be far off."]}, "run_times": {"this_property": ["r²SCAN+rVV10 relaxation in a fixed cell, 9 runs (6 atoms, 200 k-points): from 6 s (1 step) to 16 s (5 steps) on 16 vCPUs, summing to 96 s.", "r²SCAN+rVV10 single point with band energies, 3 runs (6 atoms, 120 k-points): from 16 s (bands at 68 k-points) to 17 s (bands at 65 k-points) on 4 vCPUs (AMD EPYC), summing to 49 s.", "Together these used 29 vCPU-minutes."]}}